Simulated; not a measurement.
{"film": "amorphous In–Ga–Mg oxide (In:Ga:Mg = 1:1:1)", "defect": "a proton", "series": "Protons in whole cells of amorphous oxides, from film to film", "method": "Plane-wave PAW DFT in our DFT code, at the one k-point (¼, ¼, ¼) and at the film's own fixed lattice. r²SCAN found the structures, with the middle of a smooth cutoff at 330 eV in the searches and then at 540 eV. HSE06, DD-PBE0 and HISS are single points at those structures, at 510 eV. DD-PBE0 has 1/ε∞ = 0.3 of exact exchange, by the film's calculated ε∞, and HISS is a double range-separated hybrid. An even number of electrons was relaxed without spin, and then tested for a lower magnetic state in r²SCAN, but not in the hybrids. \"HSE06, relaxed\" has each structure converged again in HSE06. The search alone was at the k-point (½, ½, ½). A site is named by the metals about its O in the perfect film. The proton was relaxed from three starts on every O, and from more on the lower ones, with no anneal of the film. The hydride was relaxed in holes throughout the cell, and again about the lowest. A minimum or a hop wasn't kept if its atoms that move over 0.5 Å are 20 or more, and form a chain across the cell, and so join their own images. A glass can relax for good when it's disturbed. So at low or limiting minima the defect was undone and the film relaxed, and any gain of over 0.05 eV was added back there, and at each minimum that is nearer to that film than to the first. That test can miss a gain, so a low site may still owe some of its depth to one. It can also find a gain that a form hadn't taken, which puts that form too high. At −1, H was also searched throughout the cell as a hydroxyl beside two electrons that metals trap, mostly by drawing two metals together as the O between them made way, or by making room for a lone pair on any Sn, Sb or Ge. That search was at (¼, ¼, ¼), and passed over any form whose undoing left the glass itself lower. Each such form has its own correction for images. It had no hops, so how fast it arises is unknown. Hops between those minima were then tried in rounds, the likeliest to carry the flow first, by nudged elastic bands or from guessed saddles, and each saddle was converged and relaxed down both sides. It gets the lesser of their gains, and lies no lower than either. A converged elastic band also joins its own ends, at its top, and a low one that failed to was run longer, with twice the images. A band can step over a narrow saddle or a gain, or pass through a minimum or a hop that spans the cell, and so may join its ends too low. The search paired only minima whose O lie within 3.5 Å in the perfect film, and tried at most two hops between two O. But the film can shift two O together, so a last stage also allowed pairs whose O lie further apart, and any hop that was guessed to be low. It tried those that were likely to lower the way across, in up to six rounds. The long-range barrier is the top of the lowest way that was found from a site to its own periodic image, over the cell's lowest site, without the zero-point energy. The diffusivity D is that of one defect in equilibrium on the whole periodic network, as the mean of three axes. The search aims at the lowest way in any direction, so D is often that of one channel, which repeats from cell to cell. Rates are from harmonic transition-state theory with quantum modes and no thermal expansion, times Skodje and Truhlar's tunnelling factor for a parabolic barrier. A prefactor is one saddle's rate divided by exp(−barrier/kT), so it includes the zero-point energy, which the barrier leaves out. Every method's rate has r²SCAN's prefactor, in which any other mode within 15 cm⁻¹ of zero counts as 15. The modes are the whole cell's, at the search's settings. A site's share of the time includes its vibrations' free energy, and a rate from the lowest site counts only for that site's share. Only the sites and saddles that matter most were converged at 540 eV, and have their own hybrids and modes. The rest keep the search's energies, moved as those moved on average, though a hybrid can reorder them by a few tenths of an eV. A step's free energy is never taken as lower than that of either end. Where unconverged minima more than halved D in that way, the weightiest were converged too. A missed hop would make D too low, and a missed deeper site too high. A real film also has rarer and deeper sites than one cell, and other defects that trap, so fewer defects should move more slowly there. A formation energy has the Fermi level at the same method's conduction edge, with the atoms at rest, counts O from ½O₂ and H from ½H₂, and has Kumagai and Oba's correction for a charge's images, as the mean over the cell's converged structures at that charge. The level is the Fermi level at which the lowest forms that were found at the two charges tie, wherever they lie in the cell. It's counted from that edge, so one in the gap is negative. D at the edge is for the Fermi level at the conduction edge, if the proton freely becomes the cell's lowest hydride or, where that was searched, its lowest hydroxyl beside two trapped electrons, which are assumed not to move. It counts H's own three modes in each. A hydride can in fact hop, which may raise it by several decades where the (+1/−1) level is in the gap, while a lower form at −1 would lower it. A metal counts as bonded to O and to H within 2.65 and 2.45 Å for In, 2.35 and 2.2 Å for Ga and 2.65 and 2.45 Å for Mg. A bond to O is broken or made if it passes that by 0.15 Å on both sides.", "film's_making": "The film is modelled by 6 cubic and periodic cells of 154 atoms, with no surface and no hydrogen of their own. They're fully oxidised (In at +3, Ga at +3, Mg at +2), so no cation dopes them, and they have no carriers. A learned potential cooled each from a melt, at 30 K/ps from 1,900 to 700 K, at no pressure. Its cations began mixed at random, and cells so small can't show whether they would separate. r²SCAN relaxed the cells to zero pressure, though a cube keeps a shear stress, mostly of 1 to 2 GPa, and aged them: it put a vacancy (neutral, and +2) or a proton at each O, or a hydride beside each metal atom, relaxed, undid that and relaxed again, and kept forms that were over 0.04 eV lower with no O–O or metal–metal bond. A wider search can still find lower ones. A sputtered or ALD film isn't made so, and its structure may differ.", "known_errors": "The following tests are of the same methods in amorphous In–Ga–Zn oxides, and not in this film. In six cells of different compositions, r²SCAN's search went on with more starts at every O and about 70% more hops, but within its limits on which minima it pairs. That moved the barrier by at most 0.04 eV (3%), and D at 300 °C by at most 0.4 of a decade. An anneal by a learned potential, of 32 ps at up to 900 K, then led to a deeper site in two, by 0.12 and 0.18 eV (9 and 15% of the barrier, and about a decade in D), or in all six, by up to 0.5, if changes that span the cell count. In 14 cells the lowest site and the two weightiest saddles were converged again in a cell eight times as large, in r²SCAN at the lower cutoff and with no new search. The heights of 27 saddles moved by 0.12 eV (root mean square; 9% of the mean barrier), and by up to 0.3, while 1 didn't converge. None of those cells was of lowered density. Some of a site's depth in a hybrid may be a gain of the film's that r²SCAN lacks. The remaining tests were of single hops in such films. At the full cutoff and with opposite finite differences, 12 hops' r²SCAN prefactors moved by 0.08 of a decade (root mean square; 20%), but the harmonic approximation itself wasn't tested. At the same structures, 31 r²SCAN barriers differed in VASP by 0.05 eV (root mean square; 6%). Against the RPA at the same structures, 36 barriers of defects with H were on average 12% lower in r²SCAN, and 7 to 8% in HSE06 and DD-PBE0, while HISS's scattered by 12%. For 24 of bare vacancies, the root mean square difference was 5% in HSE06 and DD-PBE0, 10% in r²SCAN and 14% in HISS.", "lab_check": "Nothing that this method gives for defects in this film has been checked against measurements. Against six measured amorphous oxides with Sn or Mg, HSE06's gaps were on average 31% too narrow, and HISS's and DD-PBE0's 12 and 15% off (root mean squares). What follows is of the same method in oxides of In, Ga and Zn alone. For H⁺ in crystalline In₂O₃, HSE06's diffusivity at 450 °C was 6 times the measured one, within our bar of 30 times, but its activation energy was 44% (0.21 eV) too high, which misses our bar of 25%. In amorphous InGaZnO₄, HSE06's diffusivity (a geometric mean of eight cells) was off from four measured ones by a factor of 12 (from the logarithms' root mean square), within the bar of 30, being about 12 times too low at 100 °C and 19 times too high at 400. Its activation energy was 54% (0.44 eV) over the slope through those four, which misses the bar of 25%, and the other methods' were 46 to 68% over. The search was widened after the first comparison, in which HSE06 had a factor of 14 and 61%. The four are from one study, by way of a later paper's figure, of films rich in H whose ratio we took to be 1:1:1, and don't lie on one line: deuterium's slope up to 200 °C is 0.89 eV, and H's from 300 °C is 1.29. In crystalline ZnO, where we set no bar as measured slopes disagree, HSE06's diffusivity at 300 °C was about 85 times two measured ones, which traps may lower. Models of films' anneals and transistors' drift that were built on like calculations have missed their tests against measurements.", "cell": {"name": "cell 5", "atoms": "In22 Ga22 Mg22 O88", "side_Å": 12.51, "film's_density_g/cm³": 5.2, "defects_per_cm³": "5e+20"}, "search": "399 relaxations and 369 tried hops (9 of them in the last stage) gave 282 minima and 281 saddles that were kept. Of those, 2 sites and 14 tops were converged at 540 eV and kept, which in r²SCAN at 300 °C have 100% of the defect's time and 70% of the resistance. The main ones are given.", "lowest_sites": [{"site": "O 108 (GaMg2)", "hydrogen": [{"nearest_O_Å": 0.996, "next_O_Å": 1.64, "between_those_O_Å": 2.62, "nearest_O's_metals": "Ga at 1.84 Å (4 O), Mg at 1.91 Å (5 O)", "Bader_charge_e": 0.64}], "film's_change": {"furthest_move": "O by 1.11 Å", "move_over_0.5_Å": "3 O and 1 Mg", "bonds_broken": "1 In–O and 2 Mg–O", "bonds_made": "1 In–O and 2 Mg–O"}, "over_the_lowest_eV": {"r²SCAN": 0.0, "HSE06": 0.0, "DD-PBE0": 0.0, "HISS": 0.0, "HSE06, relaxed": 0.0}, "share_of_the_defect's_time_in_r²SCAN": {"100 °C": "99%", "400 °C": "96%"}}, {"site": "O 108 (GaMg2)", "hydrogen": [{"nearest_O_Å": 0.996, "next_O_Å": 1.64, "between_those_O_Å": 2.63, "nearest_O's_metals": "Ga at 1.83 Å (4 O), Mg at 1.91 Å (5 O)", "Bader_charge_e": 0.64}], "film's_change": {"furthest_move": "O by 1.21 Å", "move_over_0.5_Å": "4 O and 3 Mg", "bonds_broken": "2 In–O and 3 Mg–O", "bonds_made": "1 In–O and 4 Mg–O"}, "over_the_lowest_eV": {"r²SCAN": 0.12, "HSE06": 0.14, "DD-PBE0": 0.13, "HISS": 0.14, "HSE06, relaxed": 0.14}, "share_of_the_defect's_time_in_r²SCAN": {"100 °C": "1%", "400 °C": "4%"}}], "lowest_way_across_in_r²SCAN": {"steps": 11, "sites": "O 79 (Mg4), O 141 (InGaMg), O 120 (InGa2Mg), O 80 (Ga2Mg), O 73 (InGaMg), O 102 (In2GaMg), O 112 (InGaMg), O 79 (Mg4)"}, "limiting_steps": [{"step": "the proton turns on its O", "top": "a saddle", "sites": ["InGa2Mg"], "H_moves_Å": 2.31, "film's_change": {"furthest_move": "Mg by 0.58 Å", "move_over_0.5_Å": "1 Mg", "bonds_broken": "1 Mg–O"}, "hydrogen": [{"nearest_O_Å": 0.964, "next_O_Å": 2.1, "between_those_O_Å": 2.89, "nearest_O's_metals": "Ga at 1.82 Å (4 O), In at 2.22 Å (5 O)", "Bader_charge_e": 0.58}], "atoms_within_3.5_Å_of_the_moving_H_xyz": "H 0.00 0.00 0.00; O -0.87 0.16 -0.38; O 1.94 0.80 -0.12; Ga 1.50 0.29 1.57; O 0.11 -0.77 2.12; Ga -1.70 -1.46 -0.37; Mg 0.96 1.62 -1.66; In -1.75 2.17 0.01; O 1.87 -1.88 -0.91; O 0.09 3.03 -0.54; O -0.93 -2.95 0.27; O -0.80 1.42 -2.70; O -2.46 1.22 1.81; O 1.40 1.92 2.37", "imaginary_wavenumber_cm⁻¹": 386, "over_the_lowest_site_eV": {"r²SCAN": 1.78, "HSE06": 1.86, "DD-PBE0": 1.88, "HISS": 1.9, "HSE06, relaxed": 1.88}, "prefactor_from_r²SCAN's_lowest_site_THz": {"100 °C": 51.0, "200 °C": 47.0, "300 °C": 46.0, "400 °C": 46.0}, "share_of_the_network's_resistance_in_r²SCAN": {"100 °C": "23%", "400 °C": "20%"}}, {"step": "the proton moves to another O", "top": "a saddle", "sites": ["Ga2Mg", "In2Ga"], "H_moves_Å": 3.19, "film's_change": {"furthest_move": "Ga by 0.80 Å", "move_over_0.5_Å": "1 Ga and 1 In", "bonds_broken": "1 In–O and 1 Ga–O", "bonds_made": "1 In–O and 1 Ga–O"}, "hydrogen": [{"nearest_O_Å": 1.131, "next_O_Å": 1.43, "between_those_O_Å": 2.55, "nearest_O's_metals": "Ga at 1.88 Å (4 O), In at 2.25 Å (6 O), In at 2.63 Å (6 O)", "Bader_charge_e": 0.62}], "atoms_within_3.5_Å_of_the_moving_H_xyz": "H 0.00 0.00 0.00; O -0.66 0.76 -0.52; O 0.91 -1.01 0.43; Ga 0.73 -2.11 -0.99; Ga -1.06 0.05 -2.22; O -1.90 -1.28 1.50; Mg -0.19 -2.25 1.60; O 0.24 -1.21 -2.52; In 1.48 2.24 -0.81; O 0.63 2.59 1.23; O -0.89 -2.85 -0.35; In -1.58 2.58 0.41; In -2.87 -1.72 -0.29; O 3.12 1.31 -0.11; O 1.92 1.15 -2.65", "imaginary_wavenumber_cm⁻¹": 540, "over_the_lowest_site_eV": {"r²SCAN": 1.97, "HSE06": 2.17, "DD-PBE0": 2.25, "HISS": 2.42, "HSE06, relaxed": 2.17}, "prefactor_from_r²SCAN's_lowest_site_THz": {"100 °C": 31000.0, "200 °C": 12000.0, "300 °C": 6900.0, "400 °C": 4700.0}, "share_of_the_network's_resistance_in_r²SCAN": {"100 °C": "18%", "400 °C": "11%"}}, {"step": "the proton moves to another O, with its O–H bond whole at the top", "top": "a saddle", "sites": ["InGaMg", "Mg4"], "H_moves_Å": 3.96, "film's_change": {"furthest_move": "Mg by 0.44 Å", "bonds_made": "1 Mg–O"}, "hydrogen": [{"nearest_O_Å": 1.04, "next_O_Å": 1.49, "between_those_O_Å": 2.52, "nearest_O's_metals": "Mg at 2.01 Å (6 O), In at 2.10 Å (6 O), Mg at 2.46 Å (5 O)", "Bader_charge_e": 0.52}], "atoms_within_3.5_Å_of_the_moving_H_xyz": "H 0.00 0.00 0.00; O 0.43 0.78 -0.53; O -0.72 -0.89 0.95; Mg -1.28 1.16 0.46; Mg 1.12 -1.52 0.00; In 1.84 1.52 0.85; O 1.99 -0.54 1.64; O -2.46 0.46 -1.17; Mg 0.19 -0.61 2.74; O -0.15 1.72 2.30; O 0.32 -1.30 -2.72; In -1.44 -0.26 -2.92; O 3.05 -1.36 -0.78; O -2.85 1.13 1.55", "imaginary_wavenumber_cm⁻¹": 145, "over_the_lowest_site_eV": {"r²SCAN": 1.88, "HSE06": 2.06, "DD-PBE0": 2.12, "HISS": 2.23, "HSE06, relaxed": 2.08}, "prefactor_from_r²SCAN's_lowest_site_THz": {"100 °C": 330.0, "200 °C": 240.0, "300 °C": 190.0, "400 °C": 170.0}, "share_of_the_network's_resistance_in_r²SCAN": {"100 °C": "13%", "400 °C": "9%"}, "sets_the_barrier_in": ["r²SCAN"]}, {"step": "the proton moves to another O, with its O–H bond whole at the top", "top": "a saddle", "sites": ["GaMg3", "In2Mg3"], "H_moves_Å": 1.94, "film's_change": {"furthest_move": "Mg by 1.58 Å", "move_over_0.5_Å": "1 Mg and 1 O", "bonds_broken": "2 Mg–O", "bonds_made": "2 Mg–O"}, "hydrogen": [{"nearest_O_Å": 1.039, "next_O_Å": 1.45, "between_those_O_Å": 2.48, "nearest_O's_metals": "Ga at 1.94 Å (4 O), Mg at 2.10 Å (4 O), Mg at 2.44 Å (5 O)", "Bader_charge_e": 0.58}], "atoms_within_3.5_Å_of_the_moving_H_xyz": "H 0.00 0.00 0.00; O 0.45 -0.37 -0.86; O -0.72 0.22 1.24; Mg 1.61 -0.97 0.77; Mg -1.89 -0.79 -0.27; Ga 1.03 1.15 -1.90; In -0.76 2.29 0.63; O 2.06 0.64 1.75; O 0.69 2.69 -0.94; O -1.57 -2.47 -1.25; O -2.28 2.17 -0.77; In 0.50 0.83 3.14; O 1.21 -2.51 1.79; Mg 0.20 -2.71 -2.09", "imaginary_wavenumber_cm⁻¹": 79, "over_the_lowest_site_eV": {"r²SCAN": 1.91, "HSE06": 1.97, "DD-PBE0": 1.99, "HISS": 2.04, "HSE06, relaxed": 1.99}, "prefactor_from_r²SCAN's_lowest_site_THz": {"100 °C": 77.0, "200 °C": 65.0, "300 °C": 57.0, "400 °C": 53.0}, "share_of_the_network's_resistance_in_r²SCAN": {"100 °C": "2%", "400 °C": "2%"}, "sets_the_barrier_in": ["HSE06", "DD-PBE0", "HSE06, relaxed"]}, {"step": "the proton moves to another O", "top": "a saddle", "sites": ["Ga2Mg", "InGa2Mg"], "H_moves_Å": 1.64, "film's_change": {"furthest_move": "Ga by 0.84 Å", "move_over_0.5_Å": "1 Ga, 1 Mg and 1 O", "bonds_broken": "2 Ga–O", "bonds_made": "1 Ga–O and 1 Mg–O"}, "hydrogen": [{"nearest_O_Å": 1.145, "next_O_Å": 1.33, "between_those_O_Å": 2.42, "nearest_O's_metals": "Ga at 1.82 Å (4 O), Mg at 2.22 Å (5 O), In at 2.27 Å (5 O)", "Bader_charge_e": 0.64}], "atoms_within_3.5_Å_of_the_moving_H_xyz": "H 0.00 0.00 0.00; O 0.63 0.52 0.81; O -0.79 -0.94 -0.51; Ga 0.44 -0.90 1.93; O 0.79 1.87 -1.34; Mg 2.29 1.70 -0.07; O -1.41 -1.13 2.30; In -0.20 2.54 1.45; Ga -1.37 -1.68 -2.04; Mg -2.31 -1.83 0.53; In -1.13 2.20 -1.91; O -1.70 2.94 0.11; O 0.89 -2.64 1.98; Ga 1.61 1.20 -2.83", "imaginary_wavenumber_cm⁻¹": 692, "over_the_lowest_site_eV": {"r²SCAN": 1.7, "HSE06": 1.87, "DD-PBE0": 1.93, "HISS": 2.05, "HSE06, relaxed": 1.89}, "prefactor_from_r²SCAN's_lowest_site_THz": {"100 °C": 3800.0, "200 °C": 1600.0, "300 °C": 940.0, "400 °C": 660.0}, "share_of_the_network's_resistance_in_r²SCAN": {"100 °C": "0%", "400 °C": "1%"}, "sets_the_barrier_in": ["HISS"]}], "long-range_barrier_eV": {"r²SCAN": 1.89, "HSE06": 1.98, "DD-PBE0": 1.99, "HISS": 2.05, "HSE06, relaxed": 1.99}, "its_range_across_methods": {"eV": 0.16, "percent_of_their_mean": 8}, "that_barrier_plus_the_lowest_site's_formation_energy_eV": {"r²SCAN": 0.65, "HSE06": 0.8, "DD-PBE0": 1.27, "HISS": 1.13, "HSE06, relaxed": 0.83}, "level_(+1/−1)_between_the_lowest_forms,_with_H⁻_alone_at_−1,_from_the_conduction_edge_eV": {"r²SCAN": 0.93, "HSE06": 0.82, "DD-PBE0": 0.34, "HISS": 0.51, "HSE06, relaxed": 0.79}, "that_level_with_the_lower_of_H⁻_and_a_hydroxyl_beside_two_trapped_electrons_eV": {"r²SCAN": 0.67, "HSE06": 0.48, "DD-PBE0": 0.02, "HISS": 0.22, "HSE06, relaxed": 0.43}, "methods_agree_on_that_one's_sign": true, "diffusivity": {"100 °C": {"log10_of_D_in_cm²/s": {"r²SCAN": -24.4, "HSE06": -26.1, "DD-PBE0": -26.5, "HISS": -27.6, "HSE06, relaxed": -26.2}, "range_in_decades": 3.2, "log10_of_D_at_the_edge": {"r²SCAN": -24.4, "HSE06": -26.1, "DD-PBE0": -26.6, "HISS": -27.6, "HSE06, relaxed": -26.2}, "proton's_over_deuteron's_in_r²SCAN": 1.5}, "200 °C": {"log10_of_D_in_cm²/s": {"r²SCAN": -19.2, "HSE06": -20.5, "DD-PBE0": -20.9, "HISS": -21.7, "HSE06, relaxed": -20.6}, "range_in_decades": 2.5, "log10_of_D_at_the_edge": {"r²SCAN": -19.2, "HSE06": -20.5, "DD-PBE0": -21.0, "HISS": -21.7, "HSE06, relaxed": -20.6}, "proton's_over_deuteron's_in_r²SCAN": 1.4}, "300 °C": {"log10_of_D_in_cm²/s": {"r²SCAN": -15.8, "HSE06": -16.9, "DD-PBE0": -17.2, "HISS": -17.9, "HSE06, relaxed": -16.9}, "range_in_decades": 2.1, "log10_of_D_at_the_edge": {"r²SCAN": -15.8, "HSE06": -16.9, "HISS": -17.9, "HSE06, relaxed": -16.9}, "proton's_over_deuteron's_in_r²SCAN": 1.3}, "400 °C": {"log10_of_D_in_cm²/s": {"r²SCAN": -13.5, "HSE06": -14.3, "DD-PBE0": -14.6, "HISS": -15.2, "HSE06, relaxed": -14.4}, "range_in_decades": 1.7, "log10_of_D_at_the_edge": {"r²SCAN": -13.5, "HSE06": -14.3, "DD-PBE0": -14.7, "HISS": -15.2, "HSE06, relaxed": -14.4}, "proton's_over_deuteron's_in_r²SCAN": 1.3}}, "Arrhenius_fit_of_D": {"activation_energy_eV": {"r²SCAN": 1.81, "HSE06": 1.95, "DD-PBE0": 1.99, "HISS": 2.05, "HSE06, relaxed": 1.96}, "log10_of_D0_in_cm²/s": {"r²SCAN": 0.1, "HSE06": 0.3, "DD-PBE0": 0.3, "HISS": 0.1, "HSE06, relaxed": 0.3}}, "notes": ["The defect was undone at 33 minima of charge +1, and the film gained under 0.05 eV at each."], "run_times": ["rough r²SCAN relaxations of a search, in our DFT code, 39 runs (154 atoms): 38 to 448 s each on 4 vCPUs (AMD EPYC, Intel Xeon).", "rough r²SCAN searches for saddles, from guesses or nudged elastic bands, with their descents, in our DFT code, 366 runs (155 atoms): 90 to 3,983 s each on 4 vCPUs (AMD EPYC, Intel Xeon).", "r²SCAN relaxation and single point, in our DFT code, 2 runs (155 atoms): 135 to 484 s each on 8 vCPUs (AMD EPYC, Intel Xeon).", "single points in HSE06, DD-PBE0, HISS, with the search for lower states, in our DFT code, 16 runs (155 atoms): 36 to 92 s each on one H100.", "HSE06 relaxation and single point, in our DFT code, 2 runs (155 atoms): 22 to 23 s each on one H100.", "the whole cell's rough r²SCAN force constants, by finite differences, in our DFT code, 16 runs (155 atoms): 114 to 233 s each on one H100.", "r²SCAN saddle search and single point, in our DFT code, 14 runs (155 atoms): 152 to 558 s each on 8 vCPUs (AMD EPYC, Intel Xeon).", "HSE06 saddle search and single point, in our DFT code, 14 runs (155 atoms): 25 to 38 s each on one H100.", "the molecule H₂ in each method, in our DFT code (2 atoms): 104 s on 8 vCPUs (AMD EPYC)."]}